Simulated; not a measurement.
{"formula": "Ba2La3Ti3NbO15", "space_group": "P3c1", "property": "refractive index and optical absorption", "method": {"name": "r²SCAN by independent particles, moved to HSE06's gap, without excitons, local fields, phonons or spin–orbit coupling", "program": "dft", "known_error": "In our tests on 54 crystals with direct gaps over 1.2 eV, it missed the refractive index measured below the gap by 3% on average, while Abbe numbers were about a quarter too high, and absorption near the edge was often only half the measured."}, "notes": ["r²SCAN misplaces the f levels of La, so the transitions from or to them are unreliable.", "The onsets share the error of HSE06's gap. In our tests on 35 oxides of early transition metals to which it gave over 4 eV, HSE06's gap was always wider than the measured one, mostly an edge of absorption, by 1.0 eV on average.", "The remaining notes are on the crystal's structure and ground state.", "In a wide-gap oxide of Ti, V, Nb, Ta, Mo or W, the gap in r²SCAN is typically 0 to 15% below the measured edge of absorption, by our tests."], "values": {"refractive_index_at_long_wavelengths": 2.17, "electronic_permittivity": 4.72, "refractive_index_at_589_nm": 2.23, "refractive_index_at_589_nm_by_polarisation": {"across c": 2.28, "along c": 2.14}, "birefringence_at_long_wavelengths": 0.126, "birefringence_at_589_nm": 0.139, "abbe_number": 28, "onset_of_direct_absorption_at_1_per_μm_eV": 4.49, "onset_above_band_gap_eV": 0.15, "onset_of_direct_absorption_at_10_per_μm_eV": 4.8, "direct_absorption_at_589_nm_per_μm": 0, "efficiency_of_an_ideal_solar_cell_0.5_μm_thick_by_direct_absorption_percent": 0.0}, "structure": {"cell": {"a": 5.628, "c": 23.19}, "sites": [["Ba", "2a", 0, 0, 0], ["Ba", "2b", "1/3", "2/3", 0.0714], ["La", "2a", 0, 0, 0.1735], ["La", "2b", "1/3", "2/3", 0.3859], ["La", "2c", "2/3", "1/3", 0.2812], ["Ti", "2a", 0, 0, 0.3307], ["Ti", "2b", "1/3", "2/3", 0.2314], ["Ti", "2c", "2/3", "1/3", 0.1293], ["Nb", "2c", "2/3", "1/3", 0.4361], ["O", "6d", 0.0062, 0.4677, 0.4715], ["O", "6d", 0.1099, 0.3337, 0.2848], ["O", "6d", 0.3329, 0.1373, 0.0954], ["O", "6d", 0.3377, 0.1116, 0.8752], ["O", "6d", 0.4497, 0.0015, 0.6922]], "relaxed_in": "r²SCAN", "starting_structure": "a calculated one from the Materials Project"}, "ground_state": {"method": "r²SCAN", "program": "dft", "energy_above_hull_meV_per_atom": 7, "magnetic_order": "none"}, "notes_on_the_results": {"notes": ["Every transition is moved up by 1.08 eV, which makes the least direct gap 4.34 eV, as in HSE06. That is also its band gap.", "The transition across r²SCAN's least direct gap, at Γ, is forbidden or nearly so: its Kane energy 2|p|²/m is under 0.01 eV. The first transition at that point whose mean Kane energy is 1 eV or more lies 0.27 eV higher.", "The polarisations' onsets lie close together: their spread, from where one reaches 1 per μm to where all do, is 0.04 eV.", "Up to 11 eV, the mean ε₂, smoothed by 0.1 eV, has peaks of 5.6 at 6.3 eV and 5.8 at 9.9 eV."]}, "run_times": {"this_property": ["HSE06 single point with band energies (48 atoms, 16 k-points, bands at 4 k-points): 88 s on 32 vCPUs (AMD EPYC).", "r²SCAN single point with independent-particle optics (48 atoms, 36 k-points, 462 bands, k·p interpolation between the k-points): 70 s on 16 vCPUs (AMD EPYC).", "r²SCAN single point with independent-particle optics (48 atoms, 36 k-points, 1 k-point for the optics, 206 empty bands): 42 s on 16 vCPUs (AMD EPYC).", "Together these used 77 vCPU-minutes."]}}